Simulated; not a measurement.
{"formula": "Cs2SnBr2Cl2", "space_group": "I4/mmm", "property": "electric field gradients and quadrupole couplings", "method": {"name": "r²SCAN+rVV10", "program": "dft", "known_error": "In our tests on 74 crystals, 83 quadrupole couplings of various elements lay typically 10% from the measured ones, and within 25% four times in five, though small ones can be far off."}, "notes": ["The gradients are for atoms at rest. Vzz is the tensor's principal value of largest size. A coupling is the size of eQVzz/h, for the isotope's tabulated quadrupole moment Q (Stone, IAEA, INDC(NDS)-0833, 2021).", "Spin–orbit coupling is left out, which can move the gradients at and beside Sn. In our tests it moved some heavy elements' by next to nothing, and Bi's in Bi₂Se₃ by over half.", "The remaining notes are on the crystal's structure and ground state.", "The gap of a halide in r²SCAN+rVV10 is typically 25 to 35% too narrow, by our tests.", "With spin–orbit coupling a gap in r²SCAN+rVV10 is usually too narrow, so it needn't be nearer the real one than the gap without."], "values": {"sites": {"Cs": {"Vzz_1e21_V_per_m2": -1.2, "asymmetry": 0.0, "isotope": "133Cs", "quadrupole_coupling_size_MHz": 0.1, "highest_NQR_line_MHz": 0.021}, "Sn": {"Vzz_1e21_V_per_m2": -1.72, "asymmetry": 0.0}, "Br": {"Vzz_1e21_V_per_m2": 10.7, "asymmetry": 0.0, "isotope": "79Br", "quadrupole_coupling_size_MHz": 80.0, "highest_NQR_line_MHz": 40.0}, "Cl": {"Vzz_1e21_V_per_m2": 9.61, "asymmetry": 0.14, "Vzz_axis": "at right angles to c (towards a neighbouring Sn)", "isotope": "35Cl", "quadrupole_coupling_size_MHz": 19.0, "highest_NQR_line_MHz": 9.52}}}, "structure": {"cell": {"a": 5.502, "c": 17.894}, "sites": [["Cs", "4e", 0, 0, 0.3637], ["Sn", "2a", 0, 0, 0], ["Br", "4e", 0, 0, 0.165], ["Cl", "4c", 0, 0.5, 0]], "relaxed_in": "r²SCAN+rVV10", "starting_structure": "a calculated one, made by putting other elements into a structure from the Materials Project or the Crystallography Open Database and relaxing it with the learned potential PET-OMat"}, "ground_state": {"method": "r²SCAN+rVV10", "program": "dft", "energy_above_hull_meV_per_atom": 7, "magnetic_order": "none"}, "notes_on_the_results": {"notes": ["Among the atoms of Cl, Vzz lies along 2 different directions.", "By Löwdin's projections, Cl's p orbital along the axis of Vzz holds 1.68 electrons, and the two across it 1.88 each on average. These counts move charge from anions to cations, so they compare only between sites with like neighbours, and to about 0.03 electron. In our tests such counts followed large changes of a gradient, but not always those of about 10%."]}, "run_times": {"this_property": ["r²SCAN+rVV10 single point with electric field gradients (7 atoms, 147 k-points): 6 s on 4 vCPUs (AMD EPYC).", "r²SCAN+rVV10 single point (7 atoms, 147 k-points): 8 s on 4 vCPUs (AMD EPYC).", "Together these used 56 vCPU-seconds."]}}